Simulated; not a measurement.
{"formula": "C4H7NO2S", "space_group": "P2_12_12_1", "property": "refractive index and optical absorption", "method": {"name": "r²SCAN+rVV10 by independent particles, moved to HSE06's gap, without excitons, local fields, phonons or spin–orbit coupling", "program": "dft", "known_error": "In our tests on three crystals of molecules or rare-gas atoms the refractive index was 6 to 9% too high, partly because their relaxed cells are denser than the measured ones."}, "notes": ["The onsets rest on HSE06's gap, which is too narrow in such crystals, and leave out excitons, which lower a real edge and so take back much of that error, or reverse it. In our two tests, that gap lay 0.3 and 0.4 eV above the measured edge of absorption.", "Coordinates of k are in the reciprocal axes of the conventional cell.", "The remaining notes are on the crystal's structure and ground state.", "In a crystal of molecules, the gap in r²SCAN+rVV10 was typically 35 to 45% narrower than by G₀W₀ in our tests."], "structure": {"cell": {"a": 5.618, "b": 9.655, "c": 9.793}, "sites": [["C", "4a", 0.0852, -0.0048, 0.3183], ["C", "4a", 0.0894, 0.5541, 0.416], ["C", "4a", 0.1319, 0.0102, 0.166], ["C", "4a", 0.1265, 0.8099, 0.7794], ["H", "4a", 0.0262, 0.3605, 0.6727], ["H", "4a", 0.0171, 0.9299, 0.6139], ["H", "4a", 0.0919, 0.4546, 0.1612], ["H", "4a", 0.0901, 0.7011, 0.7606], ["H", "4a", 0.1959, 0.9129, 0.1222], ["H", "4a", 0.2188, 0.9289, 0.3665], ["H", "4a", 0.2335, 0.8116, 0.5762], ["O", "4a", 0.0657, 0.6498, 0.5006], ["O", "4a", 0.2253, 0.5151, 0.8917], ["N", "4a", 0.1774, 0.8829, 0.6481], ["S", "4a", 0.1102, 0.171, 0.3827]], "relaxed_in": "r²SCAN+rVV10", "starting_structure": "a measured one from the Crystallography Open Database"}, "values": {"refractive_index_at_long_wavelengths": 1.7, "electronic_permittivity": 2.89, "refractive_index_at_589_nm": 1.72, "refractive_index_at_589_nm_by_polarisation": {"along a": 1.73, "along b": 1.73, "along c": 1.7}, "birefringence_at_long_wavelengths": 0.033, "birefringence_at_589_nm": 0.034, "abbe_number": 51, "onset_of_direct_absorption_at_1_per_μm_eV": 5.93, "onset_above_band_gap_eV": 0.08, "onset_of_direct_absorption_at_10_per_μm_eV": 6.64, "direct_absorption_at_589_nm_per_μm": 0, "efficiency_of_an_ideal_solar_cell_0.5_μm_thick_by_direct_absorption_percent": 0.0}, "ground_state": {"method": "r²SCAN+rVV10", "program": "dft", "energy_above_hull_meV_per_atom": 159, "magnetic_order": "none"}, "notes_on_the_results": {"notes": ["Every transition is moved up by 1.06 eV, which makes the least direct gap 5.93 eV, as in HSE06. The band gap in HSE06 is 5.85 eV, and without phonons nothing is absorbed between the two.", "The transition across r²SCAN+rVV10's least direct gap, at a point near k = (0.4, 0.33, 0), is weak: its Kane energy 2|p|²/m is 0.21 eV, as a mean over polarisations (0.20 along a, 0.04 along b and 0.39 along c). Several states lie at each end, and the Kane energy is summed over those at one end. The first transition at that point whose mean Kane energy is 1 eV or more lies 1.51 eV higher.", "The polarisations' onsets lie close together: their spread, from where one reaches 1 per μm to where all do, is 0.03 eV.", "Up to 13 eV, the mean ε₂, smoothed by 0.1 eV, has peaks of 2.4 at 7.8 eV, 3.1 at 9.0 eV, 4.0 at 10.3 eV and 3.3 at 11.4 eV.", "The remaining notes are on the crystal's structure and ground state.", "Its volume ends 5% smaller than in the measured structure from which it began. The calculation leaves out thermal and zero-point expansion."]}, "run_times": {"this_property": ["HSE06 single point with band energies (60 atoms, 12 k-points, bands at 5 k-points): 47 s on 16 vCPUs (Intel Xeon).", "r²SCAN+rVV10 single point with independent-particle optics (60 atoms, 45 k-points, 228 bands, k·p interpolation between the k-points): 39 s on 16 vCPUs (AMD EPYC).", "r²SCAN+rVV10 single point with independent-particle optics (60 atoms, 45 k-points, 1 k-point for the optics, 94 empty bands): 25 s on 16 vCPUs (AMD EPYC).", "Together these used 30 vCPU-minutes."]}}